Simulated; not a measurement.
{"formula": "CdSbS2Cl", "space_group": "Pnma", "property": "spin–orbit splittings at the band edges", "method": {"name": "r²SCAN with spin–orbit coupling", "program": "dft", "known_error": "In our tests on 11 semiconductors with no atom heavier than tellurium, r²SCAN's split-off energies were typically 5% under the measured ones (in Carrier and Wei, arXiv:cond-mat/0403409), while its gaps are usually too narrow, and its spin splittings have had only one test against measurement (Sakano et al., arXiv:1205.3005)."}, "notes": ["The bands, and so the gap, were made self-consistent with spin–orbit coupling, with no atom moved.", "The crystal has an inversion, which with time reversal keeps every level twofold, so no band's spins are split.", "Coordinates of k are in the reciprocal axes of the conventional cell.", "The remaining notes are on the crystal's structure and ground state.", "The gap in r²SCAN is typically 20 to 30% too narrow, by our tests."], "values": {"r²SCAN_gap_without_the_coupling_eV": 1.97, "r²SCAN_gap_with_the_coupling_eV": 1.91, "valence_top_at": "near k = (0.33, 0, 0)", "conduction_bottom_at": "near k = (0, 0, 0.17)", "valence_spin_splitting_meV": 0, "valence_spin_splitting_coefficient_α_eV_Å": 0, "conduction_spin_splitting_meV": 0, "conduction_spin_splitting_coefficient_α_eV_Å": 0}, "structure": {"cell": {"a": 9.689, "b": 3.923, "c": 12.589}, "sites": [["Cd", "4c", -0.0029, 0.25, 0.2321], ["Sb", "4c", 0.316, 0.25, 0.9654], ["S", "4c", 0.0516, 0.25, 0.6104], ["S", "4c", 0.2392, 0.25, 0.3324], ["Cl", "4c", 0.431, 0.25, 0.6084]], "relaxed_in": "r²SCAN", "starting_structure": "a measured one from the Crystallography Open Database"}, "ground_state": {"method": "r²SCAN", "program": "dft", "energy_above_hull_meV_per_atom": 0, "magnetic_order": "none"}, "notes_on_the_results": {"notes": ["Without the coupling, neither edge is a threefold level that lies clear of the other bands, so no split-off energy is given."]}, "run_times": {"this_property": ["r²SCAN+SOC single point with band energies (20 atoms, 20 k-points, with a search for the band edges over many further k-points): 24 s on 16 vCPUs (AMD EPYC)."]}}